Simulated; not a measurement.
{"material": "amorphous SiO₂/largely crystalline HfO₂ with an oxide layer of 50% Sn and 50% Ti, at 10.9×10¹⁴ cations/cm²", "family": "thinner and thicker dipole layers between amorphous silica and largely crystalline hafnia", "design": {"dopant": "Ti", "codopant": "Sn", "share": 50, "cations": 12}, "added_cations_1e14_per_cm2": {"Sn": 5.44, "Ti": 5.44}, "method": "Learned potentials made this structure. NEP89 quenched the two films, and PET-MAD relaxed them, and then, with every mass set to 25 u, melted the middle of the stack at 5000 K, held it at 3200 K for 4.5 ps, cooled it to 1400 K in 9 ps and then to 100 K, and relaxed it. r²SCAN at 500 eV (PAW, Γ point, dipole correction) then relaxed it for up to 12 steps, towards 0.12 eV/Å. Atoms tagged 0 stayed where the potentials put them, and those tagged 2 moved as one body. The undoped stacks' and crystalline oxides' values were calculated beforehand in the DFT code, with the same PAW files. A threshold shift is the vacuum step of a blank, which is the same stack with a layer of HfO₂, less this stack's. The blank's layer has as many cations as this one. What HSE06 adds to the blank is taken from a blank with eight. No cell was tested for whether bonds still join the silica to the hafnia.", "check_against_measurements": "At this dose the method failed its check. With La, Al and Y, mean shifts from the blank were 0.37 V off, where predicting no shift gives 0.29, though the three came out in the measured order. From the stack with no layer, which wasn't the check's zero, they were 0.20 V off. The measured values were interpolated or scaled from other doses, and the other elements and quantities are unchecked at this one. No measured shift was compared for Sn. Measured with Ti alone, in other stacks: about +0.25 V for 1 nm of its oxide (Maeng et al., Applied Physics Letters 96, 082905, 2010).", "limits": "There is no silicon channel, gate metal or fixed charge, and the layer was put at the interface by hand. The potentials have no explicit long-range electrostatics. PET-MAD's energies favour large dipoles more than r²SCAN's do, so it probably exaggerates differences between layers. The slab's free faces can set its gap. The melt's height is fixed by an assumed volume for each oxide, which the added thickness mostly repeats.", "note": "This is one small glass. Its step scatters from glass to glass by 0.6 to 1.2 V, depending on the layer, so only the mean of many is a prediction. A state's shares are as the DFT code divides it among the atoms, and another division would give other shares.", "zero_of_the_shifts": "The blank only adds HfO₂ to HfO₂, which should shift nothing, yet its vacuum step lies 0.41 ± 0.05 V from that of the stack with no layer, for an unknown cause. So the zero of these shifts is unsure by about that much, and those from the blank were mostly more negative than the measured ones. This layer's mean shift is negative from the blank and positive from the stack with no layer, so the calculation doesn't show which way it moves a threshold.", "threshold_shift_of_all_cells_V": {"mean": -0.137, "standard_error": 0.065, "cells": 120, "mean_from_the_stack_with_no_layer": 0.294}, "r2SCAN": {"vacuum_step_hafnia_less_silica_eV": -1.419, "slab_gap_eV": 2.899, "highest_filled_state_shares": {"O": 0.96, "Si": 0.0, "Hf": 0.03, "Sn": 0.01, "Ti": 0.0}, "lowest_empty_state_shares": {"O": 0.28, "Si": 0.01, "Hf": 0.01, "Sn": 0.12, "Ti": 0.58}, "threshold_shift_V": -0.412, "largest_force_left_eV_per_angstrom": 0.303, "dopants": {"Sn": {"effective_coordination_number": 5.11, "oxygen_bond_angstrom": 2.053, "share_of_its_oxygens_on_Si": 0.28, "share_of_its_oxygens_on_Hf": 0.48}, "Ti": {"effective_coordination_number": 4.03, "oxygen_bond_angstrom": 1.864, "share_of_its_oxygens_on_Si": 0.26, "share_of_its_oxygens_on_Hf": 0.52}}, "Si_O_Si_bridges": 43, "oxygens_on_one_Si": 11, "O_O_bonds": 0}, "structure_from_the_learned_potentials": {"cell_angstrom": [10.5, 10.5, 30.0], "elements": "O Si O Si O O O Si Si Si Si O O O O O O O Si O O O O O O O O Si Si O O O Si Si Si Si O O O O O Si O Si Si O O Si O O O Si Si Si O O Si O O O O O O O O O O Si Si O O Si O O O Hf Hf O O O O Hf Hf O O Hf O O O Hf Hf O Hf O O O O O O Hf Hf Hf O Hf Hf O O O O O O O O O Hf Hf Hf O O O O Hf Hf O O O Hf O O Hf O Hf Hf O Hf O O O O Hf O O O O O Sn O O O O O Ti O Ti Ti Sn O O O O Ti O O O O O Sn Sn O O Ti O Sn O Ti O O O Sn O", "tags": "000111001000100001110011001000101100001100001110000111111100111110111110122111221122221221111121112222111211111111122221222222111121212122122222111111111111111111111111111111111111", "positions_angstrom": [[5.39, 8.342, 5.676], [2.246, 3.444, 5.76], [2.34, 6.485, 7.744], [2.315, 8.948, 11.27], [9.224, 5.042, 10.583], [2.352, 2.446, 12.011], [1.194, 2.421, 5.042], [0.856, 8.887, 6.258], [8.979, 4.06, 9.291], [4.861, 2.137, 6.374], [2.404, 6.354, 6.115], [0.125, 1.775, 7.367], [0.028, 1.499, 11.659], [1.341, 10.381, 5.821], [5.27, 7.155, 7.992], [6.27, 3.005, 6.386], [5.158, 4.375, 8.235], [3.833, 3.621, 10.255], [1.534, 1.417, 11.083], [5.134, 6.502, 12.332], [3.773, 2.955, 5.467], [7.704, 4.504, 8.27], [7.438, 0.182, 10.093], [5.341, 8.361, 10.33], [3.962, 6.274, 5.746], [1.108, 8.76, 7.856], [2.542, 8.169, 9.866], [6.443, 4.4, 7.239], [5.823, 9.786, 6.29], [7.312, 9.922, 5.701], [9.623, 9.253, 10.218], [1.628, 7.661, 5.52], [2.97, 2.924, 16.09], [7.43, 1.749, 10.478], [0.986, 2.712, 8.347], [5.941, 8.342, 8.847], [6.418, 5.698, 6.247], [5.719, 9.681, 7.918], [1.799, 10.327, 14.606], [9.1, 7.594, 12.425], [4.353, 1.982, 7.926], [0.433, 1.247, 5.864], [5.031, 0.62, 5.816], [8.786, 10.09, 6.253], [9.812, 8.868, 11.795], [7.555, 8.243, 9.002], [3.567, 8.612, 12.216], [1.553, 7.498, 8.757], [9.752, 8.802, 5.99], [9.444, 0.815, 5.402], [1.853, 4.984, 5.425], [2.783, 3.889, 11.432], [0.238, 5.616, 10.974], [5.066, 8.069, 11.894], [2.306, 0.035, 11.066], [3.28, 3.717, 17.576], [9.292, 1.174, 12.648], [6.015, 2.392, 10.033], [0.121, 3.906, 8.995], [8.699, 10.322, 7.869], [0.908, 8.63, 11.993], [6.124, 4.489, 13.976], [4.296, 2.131, 15.561], [0.465, 6.741, 9.752], [1.606, 1.868, 9.542], [2.088, 3.343, 7.359], [1.57, 4.694, 10.783], [8.364, 9.626, 9.281], [4.816, 3.044, 9.124], [8.574, 2.542, 9.664], [7.919, 1.837, 12.055], [5.295, 6.881, 6.39], [6.363, 9.225, 19.426], [7.745, 0.511, 24.954], [7.417, 9.261, 23.14], [4.995, 5.649, 20.708], [2.135, 7.494, 18.681], [7.123, 0.727, 17.444], [10.186, 0.516, 24.903], [4.889, 9.267, 22.944], [3.674, 3.877, 20.474], [10.213, 2.102, 20.816], [1.055, 4.011, 23.429], [2.494, 4.01, 24.956], [4.936, 7.515, 24.902], [8.891, 5.761, 24.529], [8.818, 2.383, 19.309], [7.745, 4.011, 24.958], [2.168, 2.261, 23.141], [4.889, 2.283, 20.833], [10.031, 8.846, 17.341], [7.789, 6.906, 14.706], [1.989, 3.912, 19.281], [6.108, 0.533, 21.26], [2.495, 0.51, 24.955], [1.32, 1.998, 19.369], [8.832, 7.493, 20.658], [1.816, 9.274, 17.115], [7.417, 2.262, 23.142], [3.64, 5.76, 24.53], [3.641, 9.259, 24.529], [6.305, 4.012, 23.43], [0.307, 5.751, 12.647], [10.171, 5.822, 20.807], [10.08, 9.307, 20.792], [2.167, 9.261, 23.141], [0.806, 3.916, 21.164], [5.565, 7.518, 21.276], [9.116, 5.234, 19.022], [6.341, 2.439, 19.476], [0.813, 0.438, 21.353], [6.127, 4.057, 21.328], [8.826, 0.506, 21.051], [3.334, 8.846, 19.596], [7.495, 0.651, 19.512], [1.054, 0.511, 23.43], [8.891, 2.261, 24.531], [10.186, 4.016, 24.899], [10.14, 2.268, 22.945], [6.96, 2.278, 15.382], [7.746, 7.511, 24.955], [1.055, 7.511, 23.427], [8.89, 9.261, 24.53], [2.495, 7.509, 24.953], [10.139, 9.27, 22.944], [10.139, 5.77, 22.944], [4.848, 9.4, 20.763], [3.036, 7.114, 16.908], [10.011, 8.421, 15.267], [4.273, 5.517, 17.034], [2.167, 5.76, 23.141], [2.458, 0.26, 18.721], [6.305, 7.511, 23.429], [8.903, 9.612, 18.952], [6.304, 0.51, 23.429], [8.764, 4.097, 21.236], [7.418, 5.76, 23.143], [10.186, 7.516, 24.9], [3.646, 0.739, 20.443], [3.64, 2.26, 24.531], [4.89, 2.267, 22.947], [4.935, 4.015, 24.902], [4.936, 0.512, 24.901], [4.889, 5.77, 22.945], [8.662, 4.318, 16.318], [8.324, 0.941, 15.783], [8.287, 7.634, 17.354], [6.958, 10.094, 15.198], [6.019, 4.604, 16.96], [1.661, 3.027, 14.964], [0.733, 4.229, 17.621], [9.505, 7.066, 14.207], [1.402, 5.828, 19.672], [9.968, 5.324, 17.222], [7.041, 4.093, 15.6], [7.544, 7.587, 19.155], [2.476, 7.032, 14.195], [9.184, 10.077, 12.679], [10.066, 0.414, 16.547], [4.252, 0.398, 17.937], [0.972, 1.148, 15.375], [0.725, 7.569, 21.363], [5.113, 6.657, 15.267], [6.64, 5.765, 19.514], [3.415, 4.634, 15.349], [3.18, 4.686, 12.803], [5.34, 0.611, 16.319], [2.674, 8.563, 15.426], [9.626, 1.577, 14.221], [4.582, 9.315, 15.478], [7.766, 3.97, 19.813], [6.106, 8.816, 12.86], [1.633, 5.168, 14.199], [2.092, 1.558, 16.808], [4.72, 5.501, 13.795], [0.332, 7.045, 17.701], [3.909, 6.086, 19.008], [0.024, 5.726, 15.253], [6.294, 8.251, 14.734], [0.849, 9.258, 19.188]]}, "structure_after_r2SCAN": {"cell_angstrom": [10.5, 10.5, 30.0], "elements": "O Si O Si O O O Si Si Si Si O O O O O O O Si O O O O O O O O Si Si O O O Si Si Si Si O O O O O Si O Si Si O O Si O O O Si Si Si O O Si O O O O O O O O O O Si Si O O Si O O O Hf Hf O O O O Hf Hf O O Hf O O O Hf Hf O Hf O O O O O O Hf Hf Hf O Hf Hf O O O O O O O O O Hf Hf Hf O O O O Hf Hf O O O Hf O O Hf O Hf Hf O Hf O O O O Hf O O O O O Sn O O O O O Ti O Ti Ti Sn O O O O Ti O O O O O Sn Sn O O Ti O Sn O Ti O O O Sn O", "tags": "000111001000100001110011001000101100001100001110000111111100111110111110122111221122221221111121112222111211111111122221222222111121212122122222111111111111111111111111111111111111", "positions_angstrom": [[5.39, 8.342, 5.676], [2.246, 3.444, 5.76], [2.34, 6.485, 7.744], [2.306, 8.929, 11.281], [9.166, 5.008, 10.539], [2.364, 2.394, 11.96], [1.194, 2.421, 5.042], [0.856, 8.887, 6.258], [8.962, 4.023, 9.255], [4.861, 2.137, 6.374], [2.404, 6.354, 6.115], [0.125, 1.775, 7.367], [-0.018, 1.604, 11.517], [1.341, 10.381, 5.821], [5.27, 7.155, 7.992], [6.27, 3.005, 6.386], [5.158, 4.375, 8.235], [3.801, 3.64, 10.213], [1.504, 1.414, 11.023], [4.889, 6.53, 12.089], [3.773, 2.955, 5.467], [7.704, 4.504, 8.27], [7.424, 0.15, 10.067], [5.348, 8.483, 10.326], [3.962, 6.274, 5.746], [1.108, 8.76, 7.856], [2.539, 8.091, 9.911], [6.443, 4.4, 7.239], [5.823, 9.786, 6.29], [7.312, 9.922, 5.701], [9.686, 9.292, 10.136], [1.628, 7.661, 5.52], [2.825, 2.988, 15.869], [7.393, 1.726, 10.394], [0.986, 2.712, 8.347], [5.941, 8.342, 8.847], [6.418, 5.698, 6.247], [5.719, 9.681, 7.918], [1.667, 10.388, 14.327], [8.996, 7.605, 12.177], [4.353, 1.982, 7.926], [0.433, 1.247, 5.864], [5.031, 0.62, 5.816], [8.786, 10.09, 6.253], [9.825, 8.878, 11.706], [7.559, 8.224, 8.996], [3.612, 8.82, 12.231], [1.553, 7.498, 8.757], [9.752, 8.802, 5.99], [9.444, 0.815, 5.402], [1.853, 4.984, 5.425], [2.734, 3.853, 11.373], [0.176, 5.593, 10.877], [5.068, 8.13, 11.882], [2.153, -0.016, 10.964], [3.134, 3.721, 17.378], [9.26, 1.217, 12.493], [5.98, 2.378, 10.0], [0.121, 3.906, 8.995], [8.699, 10.322, 7.869], [0.899, 8.554, 11.997], [5.854, 4.528, 13.658], [4.096, 2.16, 15.274], [0.422, 6.723, 9.687], [1.672, 1.889, 9.502], [2.088, 3.343, 7.359], [1.502, 4.656, 10.766], [8.369, 9.608, 9.26], [4.795, 3.048, 9.106], [8.547, 2.496, 9.569], [7.865, 1.848, 11.959], [5.295, 6.881, 6.39], [5.981, 9.356, 19.004], [7.396, 0.59, 24.522], [7.068, 9.34, 22.709], [4.679, 5.758, 20.328], [1.748, 7.563, 18.282], [6.87, 0.947, 17.108], [9.837, 0.594, 24.471], [4.539, 9.346, 22.512], [3.346, 3.969, 20.233], [9.93, 2.164, 20.383], [0.706, 4.09, 22.997], [2.145, 4.088, 24.524], [4.586, 7.594, 24.471], [8.542, 5.84, 24.097], [8.507, 2.464, 18.901], [7.396, 4.09, 24.526], [1.819, 2.34, 22.71], [4.551, 2.374, 20.429], [9.738, 8.967, 16.878], [7.679, 6.506, 14.428], [1.731, 4.034, 18.973], [5.77, 0.618, 20.844], [2.146, 0.589, 24.524], [1.053, 2.107, 19.028], [8.427, 7.519, 20.212], [1.485, 9.233, 16.702], [7.068, 2.341, 22.71], [3.29, 5.839, 24.098], [3.291, 9.338, 24.097], [5.956, 4.091, 22.999], [0.187, 5.761, 12.542], [9.769, 5.895, 20.369], [9.748, 9.345, 20.359], [1.818, 9.34, 22.709], [0.457, 4.001, 20.766], [5.254, 7.621, 20.869], [8.726, 5.303, 18.556], [6.012, 2.514, 19.08], [0.48, 0.487, 20.927], [5.83, 4.172, 20.871], [8.52, 0.554, 20.571], [2.968, 8.898, 19.215], [7.131, 0.737, 19.131], [0.705, 0.59, 22.998], [8.542, 2.34, 24.099], [9.837, 4.095, 24.468], [9.791, 2.347, 22.513], [6.774, 2.406, 14.894], [7.397, 7.59, 24.523], [0.706, 7.59, 22.996], [8.541, 9.34, 24.098], [2.146, 7.588, 24.522], [9.79, 9.349, 22.512], [9.789, 5.848, 22.512], [4.487, 9.487, 20.354], [2.788, 7.117, 16.61], [9.638, 8.406, 14.91], [4.169, 5.569, 16.866], [1.818, 5.838, 22.709], [2.169, 0.354, 18.374], [5.955, 7.59, 22.998], [8.516, 9.496, 18.528], [5.955, 0.589, 22.997], [8.406, 4.214, 20.785], [7.068, 5.839, 22.711], [9.837, 7.595, 24.468], [3.305, 0.821, 20.086], [3.291, 2.339, 24.099], [4.541, 2.345, 22.515], [4.586, 4.094, 24.47], [4.587, 0.591, 24.47], [4.539, 5.848, 22.514], [8.555, 4.162, 15.959], [8.114, 1.142, 15.489], [7.497, 8.005, 16.702], [6.852, 10.182, 14.946], [5.852, 4.496, 16.635], [1.52, 3.095, 14.742], [0.539, 4.195, 17.271], [9.328, 6.936, 13.899], [0.972, 5.895, 19.243], [9.75, 5.24, 16.843], [6.869, 4.2, 15.216], [7.168, 7.759, 18.678], [2.492, 7.001, 13.93], [9.246, 10.118, 12.573], [9.846, 0.518, 16.249], [3.995, 0.438, 17.618], [0.821, 1.207, 15.099], [0.366, 7.65, 20.913], [5.041, 6.686, 15.191], [6.16, 5.974, 18.911], [3.259, 4.696, 15.224], [3.081, 4.679, 12.721], [5.123, 0.633, 15.997], [2.602, 8.597, 15.119], [9.543, 1.711, 14.031], [4.48, 9.31, 15.3], [7.444, 4.018, 19.343], [6.174, 8.606, 12.93], [1.544, 5.19, 14.047], [1.896, 1.605, 16.553], [4.536, 5.652, 13.62], [-0.189, 7.149, 17.393], [3.444, 6.102, 18.749], [-0.042, 5.792, 15.068], [6.44, 8.172, 14.866], [0.511, 9.421, 18.753]]}, "run_times": ["melt and quench of 2 cells with the learned potential PET-MAD, 64 runs (180 atoms): 2,502 to 6,397 s each on 4 vCPUs (AMD EPYC, Intel Xeon).", "r²SCAN relaxation, 127 runs (180 atoms): 124 to 801 s each on 16 vCPUs (AMD EPYC, Intel Xeon).", "HSE06 single point, 4 runs (180 atoms): 538 to 1,555 s each on 16 vCPUs (AMD EPYC, Intel Xeon)."]}